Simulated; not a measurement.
{"formula": "YNi2PaO6", "space_group": "P2_1/c", "property": "Bader charges", "method": {"name": "r²SCAN+U (U = 2.4 eV on Ni), with Bader's analysis of the density", "program": "our DFT code", "known_error": "In our tests on over 100 crystals, our DFT code's and VASP's mean charges of an element differed by 0.01 e in the median, and by about 0.3 e at most, in perchlorates, where our DFT code's match a calculation with all the electrons."}, "notes": ["A Bader charge is not an oxidation state: in a salt it's usually smaller, and in an alloy it also counts how the atoms share the space.", "Our own script averages the atoms' charges, and gives any maximum of the density on a bond between two like atoms of a non-metal or metalloid to those atoms.", "The values leave out spin–orbit coupling.", "The remaining notes are on the crystal's structure and ground state.", "Few compounds of Pa have been made, so a missing competing phase is likelier than usual.", "In our tests on oxides of divalent Mn or Ni, the gap in r²SCAN with a U was mostly too narrow, by up to 1.8 eV.", "r²SCAN+U can choose the wrong magnetic order, or give one to a crystal that really has none."], "values": {"mean_charges_e": {"Y": 2.27, "Ni": 1.28, "Pa": 2.95, "O": -1.3}, "mean_basin_volumes_Å3": {"Y": 12.3, "Ni": 10.4, "Pa": 15.4, "O": 13.0}}, "structure": {"cell": {"a": 5.481, "b": 5.587, "c": 9.873, "beta": 123.13}, "sites": [["Y", "2a", 0, 0, 0], ["Ni", "4e", 0.2322, 0.0228, 0.7482], ["Pa", "2d", 0.5, 0, 0.5], ["O", "4e", 0.1051, 0.127, 0.2527], ["O", "4e", 0.2452, 0.6575, 0.0811], ["O", "4e", 0.4375, 0.1711, 0.0856]], "relaxed_in": "r²SCAN+U (U = 2.4 eV on Ni)", "starting_structure": "a calculated one from the Alexandria database"}, "ground_state": {"method": "r²SCAN+U", "program": "our DFT code", "energy_above_hull_meV_per_atom": 267, "magnetic_order": "antiferromagnetic"}, "run_times": {"this_property": ["Our DFT code, r²SCAN+U single point with Bader charges (20 atoms, 150 k-points, spin-polarised): 96 s on 16 vCPUs (Intel Xeon)."]}}